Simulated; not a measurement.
{"material": "amorphous SiO₂/largely crystalline HfO₂ with an oxide layer of 75% Nb and 25% La", "family": "dipole layers between amorphous silica and largely crystalline hafnia", "design": {"dopant": "Nb", "codopant": "La", "share": 25}, "added_cations_1e14_per_cm2": {"La": 1.81, "Nb": 5.44}, "method": "Learned potentials made this structure. NEP89 quenched the two films, and PET-MAD relaxed them, and then, with every mass set to 25 u, melted the middle of the stack at 5000 K, held it at 3200 K for 4.5 ps, cooled it to 1400 K in 9 ps and then to 100 K, and relaxed it. r²SCAN at 500 eV (PAW, Γ point, dipole correction) then relaxed it for up to 12 steps, towards 0.12 eV/Å. Atoms tagged 0 stayed where the potentials put them, and those tagged 2 moved as one body. The undoped stacks' and crystalline oxides' values were calculated beforehand in the DFT code, with the same PAW files. A threshold shift is the vacuum step of a blank, which is the same stack with a layer of HfO₂, less this stack's.", "check_against_measurements": "This method missed its check: for six elements, differences between mean shifts were 0.32 V off, where 0.25 was allowed and predicting no change gives 0.44. That supports a large change's direction, and not its size. The other quantities are unchecked. No measured shift was compared for Nb.", "limits": "There is no silicon channel, gate metal or fixed charge, and the layer was put at the interface by hand. The potentials have no explicit long-range electrostatics. PET-MAD's energies favour large dipoles more than r²SCAN's do, so it probably exaggerates differences between layers. The slab's free faces can set its gap. The melt's height is fixed by an assumed volume for each oxide, which the added thickness mostly repeats.", "note": "This is one small glass. Its step scatters from glass to glass by 0.6 to 1.2 V, depending on the layer, so only the mean of many is a prediction. A state's shares are as the DFT code divides it among the atoms, and another division would give other shares.", "zero_of_the_shifts": "The blank only adds HfO₂ to HfO₂, which should shift nothing, yet its vacuum step lies 0.26 ± 0.05 V from that of the stack with no layer, for an unknown cause. So the zero of these shifts is unsure by about that much, and those from the blank were mostly more negative than the measured ones. This layer's mean shift is negative from the blank and positive from the stack with no layer, so the calculation doesn't show which way it moves a threshold.", "threshold_shift_of_all_cells_V": {"mean": -0.256, "standard_error": 0.071, "cells": 127, "mean_from_the_stack_with_no_layer": 0.009}, "r2SCAN": {"vacuum_step_hafnia_less_silica_eV": 0.064, "slab_gap_eV": 2.661, "highest_filled_state_shares": {"O": 0.96, "Si": 0.0, "Hf": 0.04, "Nb": 0.0, "La": 0.0}, "lowest_empty_state_shares": {"O": 0.32, "Si": 0.0, "Hf": 0.02, "Nb": 0.65, "La": 0.01}, "threshold_shift_V": -1.402, "largest_force_left_eV_per_angstrom": 0.088, "dopants": {"La": {"effective_coordination_number": 5.7, "oxygen_bond_angstrom": 2.443, "share_of_its_oxygens_on_Si": 0.25, "share_of_its_oxygens_on_Hf": 0.58}, "Nb": {"effective_coordination_number": 4.88, "oxygen_bond_angstrom": 1.936, "share_of_its_oxygens_on_Si": 0.21, "share_of_its_oxygens_on_Hf": 0.66}}, "Si_O_Si_bridges": 44, "oxygens_on_one_Si": 8, "O_O_bonds": 0}, "structure_from_the_learned_potentials": {"cell_angstrom": [10.5, 10.5, 30.0], "elements": "O Si O O O O Si O O O Si O O O Si O O Si O Si O Si O O O Si O Si Si O Si Si O O O O Si O O O O O Si O O O O O Si Si Si Si O O O O O O O O Si O O Si Si Si O O Si O Si O Hf O O O Hf Hf Hf O O O Hf Hf O O O Hf Hf O O Hf O O O O Hf O O Hf Hf Hf O O O O O O Hf O Hf O O O O O Hf O Hf Hf O Hf O Hf O O O O O O Hf O Hf O O O O O Hf Hf O O O O O Nb O O O Nb O Nb O O O O O O O O Nb O Nb O Nb O La La O O", "tags": "10101111011001011011101010001011110111000010000100101010010000010110110022222221112212211212111112211222112221112121212121212121221122121211121111111111111111111111111111", "positions_angstrom": [[9.684, 1.118, 13.167], [9.276, 6.598, 8.838], [1.26, 10.055, 13.478], [2.996, 5.014, 5.121], [9.475, 9.643, 14.869], [8.37, 8.769, 11.963], [4.494, 8.594, 13.15], [10.312, 4.805, 10.823], [1.563, 6.036, 6.852], [8.953, 6.827, 10.406], [1.742, 9.401, 12.081], [9.256, 2.443, 7.406], [2.486, 1.594, 8.846], [7.171, 10.185, 13.731], [8.118, 1.306, 7.295], [7.14, 0.41, 11.125], [3.037, 8.5, 12.415], [5.619, 5.34, 8.392], [2.378, 0.16, 11.142], [3.291, 0.554, 9.832], [5.808, 1.682, 17.04], [3.418, 9.474, 7.375], [7.944, 5.851, 16.478], [8.483, 7.932, 8.32], [2.531, 5.378, 18.471], [4.455, 5.193, 5.824], [5.246, 6.572, 5.462], [1.819, 4.564, 6.189], [7.948, 10.226, 15.131], [4.248, 5.209, 7.482], [9.225, 5.066, 12.019], [0.817, 3.613, 10.304], [1.267, 2.712, 13.41], [2.327, 3.717, 10.805], [0.328, 7.123, 8.785], [5.122, 4.394, 12.339], [0.022, 0.236, 14.249], [4.761, 1.181, 10.277], [0.644, 3.569, 8.693], [4.739, 2.2, 7.538], [10.146, 8.079, 6.41], [4.772, 8.794, 6.799], [9.546, 7.725, 11.645], [6.522, 4.073, 7.873], [7.016, 1.912, 6.261], [3.622, 9.763, 8.978], [6.17, 6.789, 7.92], [5.61, 9.053, 12.054], [5.922, 2.996, 6.782], [5.887, 7.631, 6.547], [7.088, 9.714, 12.202], [8.675, 8.676, 6.894], [3.096, 1.548, 14.722], [8.685, 10.321, 6.943], [0.117, 2.316, 11.058], [0.257, 4.085, 6.086], [2.465, 3.141, 6.71], [0.478, 8.54, 11.487], [2.119, 8.528, 7.228], [7.323, 1.287, 8.709], [10.026, 3.853, 7.539], [3.101, 0.407, 6.642], [5.366, 3.873, 5.522], [6.247, 4.423, 11.185], [0.922, 7.451, 7.291], [10.349, 2.5, 12.651], [6.559, 2.925, 10.652], [9.201, 5.213, 7.939], [6.444, 1.422, 10.092], [5.568, 5.292, 9.984], [3.167, 1.871, 7.39], [7.318, 8.254, 6.057], [9.683, 2.405, 23.349], [8.328, 9.409, 24.81], [3.077, 5.905, 24.82], [8.328, 5.904, 24.811], [9.696, 5.904, 23.342], [7.026, 4.152, 24.449], [9.695, 9.406, 23.341], [5.455, 9.029, 18.462], [3.279, 3.572, 16.546], [4.35, 6.137, 21.227], [1.781, 7.655, 24.449], [7.033, 7.656, 24.441], [9.988, 2.027, 19.061], [8.269, 0.669, 22.859], [5.878, 2.407, 24.877], [7.25, 5.612, 18.448], [5.295, 7.635, 20.351], [3.019, 4.147, 22.868], [4.229, 5.973, 15.953], [1.773, 0.657, 24.457], [7.299, 9.078, 20.342], [5.558, 1.962, 20.857], [5.039, 9.518, 21.285], [0.517, 1.205, 15.463], [6.593, 0.312, 21.211], [0.625, 2.405, 24.879], [5.548, 4.153, 23.065], [2.105, 3.136, 19.009], [9.775, 1.646, 17.117], [4.443, 5.905, 23.347], [0.3, 4.153, 23.066], [5.888, 5.91, 24.869], [8.186, 1.261, 15.604], [0.159, 7.6, 19.53], [3.032, 7.657, 22.865], [5.547, 0.659, 23.065], [4.431, 2.406, 23.356], [1.933, 8.482, 17.163], [2.95, 9.468, 18.408], [8.734, 3.329, 16.707], [5.889, 9.404, 24.871], [5.671, 1.881, 14.524], [5.558, 7.657, 23.053], [3.331, 8.044, 19.742], [7.026, 0.658, 24.448], [6.074, 4.156, 17.452], [4.443, 9.407, 23.349], [0.031, 8.57, 17.826], [3.069, 2.408, 24.837], [0.291, 0.777, 20.476], [8.27, 4.146, 22.86], [9.437, 4.029, 20.391], [0.636, 5.909, 24.873], [9.791, 9.54, 21.202], [3.077, 9.408, 24.821], [2.056, 1.633, 20.252], [0.299, 0.66, 23.066], [3.018, 0.669, 22.87], [8.877, 7.715, 20.576], [7.116, 0.772, 19.18], [1.775, 4.152, 24.456], [8.32, 2.407, 24.828], [5.29, 6.34, 18.537], [0.31, 7.656, 23.056], [7.162, 6.543, 20.257], [8.283, 7.657, 22.855], [6.868, 2.916, 15.843], [5.973, 2.564, 18.989], [9.633, 2.286, 21.345], [0.635, 9.402, 24.872], [9.656, 5.889, 21.247], [10.385, 6.999, 16.529], [9.414, 5.191, 18.541], [9.684, 5.329, 16.665], [7.635, 5.051, 11.675], [4.131, 3.444, 19.012], [4.465, 9.601, 14.438], [1.842, 3.066, 15.437], [6.305, 4.532, 14.73], [4.533, 0.709, 15.524], [0.532, 4.41, 15.481], [8.325, 7.912, 18.38], [7.482, 3.837, 19.563], [9.632, 6.496, 12.732], [9.242, 10.224, 17.651], [1.105, 10.086, 18.966], [9.39, 3.769, 13.001], [3.661, 0.361, 17.151], [7.216, 9.516, 18.232], [0.942, 4.226, 20.151], [4.13, 5.084, 17.634], [3.194, 4.26, 14.112], [4.746, 5.334, 14.232], [7.013, 9.53, 16.257], [1.986, 6.416, 20.726], [3.465, 2.653, 12.408], [4.907, 7.083, 13.536], [1.137, 2.623, 17.28]]}, "structure_after_r2SCAN": {"cell_angstrom": [10.5, 10.5, 30.0], "elements": "O Si O O O O Si O O O Si O O O Si O O Si O Si O Si O O O Si O Si Si O Si Si O O O O Si O O O O O Si O O O O O Si Si Si Si O O O O O O O O Si O O Si Si Si O O Si O Si O Hf O O O Hf Hf Hf O O O Hf Hf O O O Hf Hf O O Hf O O O O Hf O O Hf Hf Hf O O O O O O Hf O Hf O O O O O Hf O Hf Hf O Hf O Hf O O O O O O Hf O Hf O O O O O Hf Hf O O O O O Nb O O O Nb O Nb O O O O O O O O Nb O Nb O Nb O La La O O", "tags": "10101111011001011011101010001011110111000010000100101010010000010110110022222221112212211212111112211222112221112121212121212121221122121211121111111111111111111111111111", "positions_angstrom": [[9.712, 1.074, 13.191], [9.276, 6.598, 8.838], [1.288, 10.003, 13.476], [2.996, 5.014, 5.121], [9.517, 9.551, 14.864], [8.42, 8.776, 11.94], [4.527, 8.538, 13.157], [10.336, 4.787, 10.836], [1.563, 6.036, 6.852], [8.964, 6.817, 10.401], [1.777, 9.366, 12.079], [9.256, 2.443, 7.406], [2.486, 1.594, 8.846], [7.212, 10.113, 13.762], [8.118, 1.306, 7.295], [7.135, 0.408, 11.16], [3.086, 8.48, 12.387], [5.619, 5.34, 8.392], [2.387, 0.148, 11.145], [3.295, 0.554, 9.836], [5.837, 1.564, 17.07], [3.418, 9.474, 7.375], [7.982, 5.735, 16.529], [8.483, 7.932, 8.32], [2.583, 5.239, 18.557], [4.455, 5.193, 5.824], [5.246, 6.572, 5.462], [1.819, 4.564, 6.189], [7.987, 10.108, 15.17], [4.248, 5.209, 7.482], [9.244, 5.033, 12.032], [0.821, 3.58, 10.314], [1.286, 2.658, 13.424], [2.336, 3.638, 10.802], [0.328, 7.123, 8.785], [5.146, 4.371, 12.36], [0.046, 0.169, 14.261], [4.769, 1.171, 10.276], [0.644, 3.569, 8.693], [4.739, 2.2, 7.538], [10.146, 8.079, 6.41], [4.772, 8.794, 6.799], [9.574, 7.704, 11.644], [6.522, 4.073, 7.873], [7.016, 1.912, 6.261], [3.622, 9.763, 8.978], [6.17, 6.789, 7.92], [5.656, 9.001, 12.072], [5.922, 2.996, 6.782], [5.887, 7.631, 6.547], [7.122, 9.687, 12.223], [8.675, 8.676, 6.894], [3.118, 1.488, 14.758], [8.685, 10.321, 6.943], [0.103, 2.293, 11.064], [0.257, 4.085, 6.086], [2.465, 3.141, 6.71], [0.519, 8.498, 11.477], [2.119, 8.528, 7.228], [7.323, 1.287, 8.709], [10.026, 3.853, 7.539], [3.101, 0.407, 6.642], [5.366, 3.873, 5.522], [6.256, 4.414, 11.198], [0.922, 7.451, 7.291], [10.366, 2.458, 12.67], [6.564, 2.92, 10.641], [9.201, 5.213, 7.939], [6.453, 1.412, 10.109], [5.588, 5.286, 9.984], [3.167, 1.871, 7.39], [7.318, 8.254, 6.057], [9.683, 2.248, 23.413], [8.328, 9.252, 24.874], [3.078, 5.748, 24.883], [8.328, 5.747, 24.875], [9.696, 5.747, 23.406], [7.027, 3.995, 24.512], [9.696, 9.249, 23.405], [5.489, 8.921, 18.473], [3.301, 3.487, 16.574], [4.368, 5.984, 21.282], [1.781, 7.498, 24.513], [7.033, 7.498, 24.505], [10.04, 1.87, 19.108], [8.27, 0.512, 22.923], [5.878, 2.25, 24.941], [7.286, 5.471, 18.501], [5.312, 7.474, 20.415], [3.02, 3.99, 22.932], [4.294, 5.864, 16.032], [1.774, 0.5, 24.52], [7.326, 8.944, 20.39], [5.576, 1.813, 20.905], [5.05, 9.367, 21.335], [0.545, 1.117, 15.49], [6.599, 0.16, 21.274], [0.626, 2.248, 24.943], [5.549, 3.996, 23.128], [2.118, 2.998, 19.075], [9.808, 1.524, 17.164], [4.444, 5.748, 23.411], [0.3, 3.996, 23.13], [5.888, 5.753, 24.933], [8.21, 1.14, 15.66], [0.178, 7.46, 19.591], [3.032, 7.5, 22.929], [5.548, 0.502, 23.129], [4.432, 2.249, 23.42], [1.973, 8.387, 17.195], [3.0, 9.343, 18.448], [8.77, 3.204, 16.755], [5.889, 9.247, 24.935], [5.696, 1.788, 14.559], [5.559, 7.5, 23.117], [3.371, 7.894, 19.765], [7.027, 0.501, 24.512], [6.104, 4.028, 17.5], [4.443, 9.25, 23.413], [0.079, 8.445, 17.896], [3.07, 2.251, 24.901], [0.317, 0.63, 20.548], [8.271, 3.989, 22.924], [9.463, 3.891, 20.463], [0.637, 5.752, 24.937], [9.804, 9.396, 21.263], [3.077, 9.251, 24.885], [2.075, 1.507, 20.319], [0.3, 0.502, 23.13], [3.019, 0.512, 22.934], [8.901, 7.572, 20.64], [7.141, 0.634, 19.239], [1.775, 3.995, 24.519], [8.32, 2.25, 24.892], [5.327, 6.205, 18.598], [0.311, 7.499, 23.12], [7.188, 6.407, 20.308], [8.283, 7.5, 22.919], [6.893, 2.812, 15.884], [6.013, 2.416, 19.052], [9.661, 2.138, 21.4], [0.636, 9.245, 24.936], [9.667, 5.742, 21.311], [10.451, 6.845, 16.634], [9.436, 5.043, 18.603], [9.712, 5.195, 16.724], [7.658, 5.025, 11.67], [4.152, 3.266, 19.026], [4.478, 9.548, 14.435], [1.86, 2.979, 15.477], [6.32, 4.435, 14.769], [4.552, 0.629, 15.564], [0.539, 4.3, 15.491], [8.354, 7.775, 18.446], [7.508, 3.69, 19.623], [9.64, 6.472, 12.728], [9.286, 10.088, 17.686], [1.158, 9.925, 19.058], [9.407, 3.733, 13.008], [3.675, 0.264, 17.187], [7.258, 9.374, 18.282], [0.963, 4.088, 20.215], [4.17, 4.94, 17.709], [3.227, 4.204, 14.163], [4.776, 5.283, 14.3], [7.079, 9.374, 16.288], [1.998, 6.291, 20.801], [3.493, 2.63, 12.457], [4.908, 7.029, 13.572], [1.158, 2.532, 17.322]]}, "run_times": ["melt and quench of 2 cells with the learned potential PET-MAD, 64 runs (170 atoms): 2,543 to 5,488 s each on 4 vCPUs (AMD EPYC, Intel Xeon).", "r²SCAN relaxation, 128 runs (170 atoms): 110 to 845 s each on 16 vCPUs (AMD EPYC, Intel Xeon).", "HSE06 single point, 4 runs (170 atoms): 463 to 545 s each on 16 vCPUs (AMD EPYC)."]}